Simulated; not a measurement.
{"material": "amorphous SiO₂/largely crystalline HfO₂ with an oxide layer of 75% Rb and 25% Ge", "family": "dipole layers between amorphous silica and largely crystalline hafnia", "design": {"dopant": "Rb", "codopant": "Ge", "share": 25}, "added_cations_1e14_per_cm2": {"Ge": 1.81, "Rb": 5.44}, "method": "Learned potentials made this structure. NEP89 quenched the two films, and PET-MAD relaxed them, and then, with every mass set to 25 u, melted the middle of the stack at 5000 K, held it at 3200 K for 4.5 ps, cooled it to 1400 K in 9 ps and then to 100 K, and relaxed it. r²SCAN at 500 eV (PAW, Γ point, dipole correction) then relaxed it for up to 12 steps, towards 0.12 eV/Å. Atoms tagged 0 stayed where the potentials put them, and those tagged 2 moved as one body. The undoped stacks' and crystalline oxides' values were calculated beforehand in the DFT code, with the same PAW files. A threshold shift is the vacuum step of a blank, which is the same stack with a layer of HfO₂, less this stack's.", "check_against_measurements": "This method missed its check: for six elements, differences between mean shifts were 0.32 V off, where 0.25 was allowed and predicting no change gives 0.44. That supports a large change's direction, and not its size. The other quantities are unchecked. No measured shift was compared for Ge. No measured shift was compared for Rb.", "limits": "There is no silicon channel, gate metal or fixed charge, and the layer was put at the interface by hand. The potentials have no explicit long-range electrostatics. PET-MAD's energies favour large dipoles more than r²SCAN's do, so it probably exaggerates differences between layers. The slab's free faces can set its gap. The melt's height is fixed by an assumed volume for each oxide, which the added thickness mostly repeats.", "note": "This is one small glass. Its step scatters from glass to glass by 0.6 to 1.2 V, depending on the layer, so only the mean of many is a prediction. A state's shares are as the DFT code divides it among the atoms, and another division would give other shares.", "zero_of_the_shifts": "The blank only adds HfO₂ to HfO₂, which should shift nothing, yet its vacuum step lies 0.26 ± 0.05 V from that of the stack with no layer, for an unknown cause. So the zero of these shifts is unsure by about that much, and those from the blank were mostly more negative than the measured ones.", "threshold_shift_of_all_cells_V": {"mean": -1.638, "standard_error": 0.102, "cells": 123, "mean_from_the_stack_with_no_layer": -1.373}, "r2SCAN": {"vacuum_step_hafnia_less_silica_eV": -0.449, "slab_gap_eV": 3.589, "highest_filled_state_shares": {"Si": 0.0, "O": 0.93, "Hf": 0.05, "Ge": 0.01, "Rb": 0.01}, "lowest_empty_state_shares": {"Si": 0.09, "O": 0.59, "Hf": 0.09, "Ge": 0.07, "Rb": 0.16}, "threshold_shift_V": -1.177, "largest_force_left_eV_per_angstrom": 0.113, "dopants": {"Ge": {"effective_coordination_number": 3.88, "oxygen_bond_angstrom": 1.765, "share_of_its_oxygens_on_Si": 0.25, "share_of_its_oxygens_on_Hf": 0.62}, "Rb": {"effective_coordination_number": 5.18, "oxygen_bond_angstrom": 2.912, "share_of_its_oxygens_on_Si": 0.4, "share_of_its_oxygens_on_Hf": 0.56}}, "Si_O_Si_bridges": 46, "oxygens_on_one_Si": 4, "O_O_bonds": 0}, "structure_from_the_learned_potentials": {"cell_angstrom": [10.5, 10.5, 30.0], "elements": "Si Si O O Si O O Si O Si Si Si O O O O Si Si O O O O Si O O O O O Si O Si O O O O O Si O Si O Si O O O O O O O O O Si O Si Si Si Si O Si O O O O O Si Si O O O O O O Si O O O O O O Hf O O O O O Hf O O Hf O Hf O O Hf O O O Hf Hf O Hf Hf O O Hf O O O O Hf Hf O Hf Hf Hf O O O O Hf O O O O O O O Hf O Hf Hf O O Hf O O O O Hf Hf Hf O Hf O O Ge O Rb O Ge Rb O Rb O O Rb Rb O O Rb", "tags": "100111101110010111010010101001011010100111000111111010001110000100111010112212212112222221111121121222211212222121211112221111112122212121211122111111111111111", "positions_angstrom": [[0.564, 2.611, 13.855], [10.06, 7.42, 6.593], [2.42, 7.739, 7.731], [3.793, 8.128, 10.047], [0.716, 9.918, 13.922], [0.494, 3.404, 9.689], [6.403, 5.386, 10.898], [6.4, 3.985, 7.139], [4.645, 1.362, 10.615], [3.215, 3.158, 12.767], [7.474, 9.532, 11.047], [7.18, 6.887, 6.287], [9.618, 8.591, 7.645], [3.708, 1.602, 12.946], [2.889, 2.609, 8.655], [0.421, 9.521, 10.036], [0.81, 3.702, 11.233], [7.408, 4.4, 10.003], [6.654, 5.325, 6.197], [0.618, 5.247, 11.642], [2.307, 5.9, 5.936], [6.117, 7.909, 5.556], [4.887, 5.234, 11.451], [0.992, 3.598, 7.13], [4.186, 4.571, 10.184], [8.722, 7.001, 5.727], [9.925, 7.298, 10.851], [6.251, 1.048, 8.703], [8.091, 9.01, 8.01], [4.46, 4.237, 12.712], [3.432, 8.661, 8.582], [1.907, 9.312, 14.91], [2.115, 3.362, 13.952], [0.709, 1.144, 8.577], [6.878, 2.934, 10.48], [4.889, 4.062, 7.709], [9.582, 5.897, 11.654], [2.571, 5.163, 8.41], [4.986, 8.916, 6.181], [8.973, 6.093, 13.077], [1.517, 0.09, 9.522], [0.729, 9.002, 12.592], [0.806, 8.001, 5.689], [0.138, 6.085, 7.354], [6.625, 2.439, 6.558], [6.285, 8.46, 11.355], [6.934, 0.518, 11.289], [8.826, 9.39, 11.902], [10.49, 2.839, 12.326], [8.825, 4.909, 10.546], [4.674, 8.248, 11.386], [2.778, 10.134, 8.574], [10.232, 8.79, 11.309], [1.266, 2.675, 8.464], [3.678, 4.028, 8.776], [6.469, 0.862, 7.078], [4.472, 6.74, 12.021], [3.658, 0.611, 11.644], [10.191, 3.125, 15.027], [7.447, 4.266, 8.338], [7.717, 10.283, 7.022], [4.834, 8.659, 7.787], [3.55, 8.438, 5.494], [6.204, 1.504, 10.237], [1.484, 5.181, 7.184], [7.299, 7.582, 7.772], [2.382, 3.318, 11.408], [7.921, 9.412, 9.525], [0.909, 0.993, 13.756], [5.354, 0.035, 6.154], [4.094, 9.594, 12.137], [2.321, 7.546, 6.116], [7.78, 9.639, 18.827], [2.621, 9.573, 18.799], [3.63, 4.326, 24.454], [6.075, 7.82, 24.502], [8.015, 0.826, 20.823], [6.395, 6.068, 22.69], [7.512, 0.82, 22.97], [2.533, 4.236, 20.804], [3.674, 6.065, 22.494], [5.241, 2.301, 18.781], [5.016, 7.82, 20.503], [8.929, 9.568, 22.493], [7.512, 4.319, 22.976], [8.883, 7.82, 24.451], [3.629, 0.821, 24.445], [2.264, 7.817, 22.972], [6.07, 0.816, 24.495], [1.261, 4.329, 19.06], [10.097, 5.357, 18.539], [7.69, 4.252, 20.774], [8.921, 9.333, 20.424], [2.564, 4.68, 17.36], [8.877, 0.822, 24.446], [1.018, 0.482, 17.038], [1.25, 8.062, 19.231], [10.177, 6.068, 24.079], [2.518, 8.007, 20.894], [2.264, 4.319, 22.976], [4.928, 9.566, 24.074], [6.394, 2.57, 22.688], [1.149, 9.569, 22.692], [6.386, 4.153, 18.812], [7.73, 2.543, 18.785], [6.074, 4.315, 24.506], [0.158, 9.965, 19.679], [8.922, 2.573, 22.494], [4.926, 6.067, 24.082], [2.26, 0.82, 22.974], [3.673, 2.576, 22.495], [9.006, 5.898, 20.197], [7.515, 7.818, 22.975], [3.894, 2.586, 20.356], [1.144, 6.068, 22.685], [10.283, 4.322, 20.748], [7.402, 5.962, 18.828], [7.71, 7.744, 20.799], [9.059, 2.744, 20.399], [8.881, 4.326, 24.452], [3.676, 9.566, 22.489], [1.143, 2.569, 22.684], [2.543, 0.844, 20.81], [2.038, 6.228, 19.298], [5.144, 0.804, 20.825], [10.139, 7.609, 20.295], [1.437, 0.86, 19.005], [2.579, 2.527, 18.827], [10.176, 9.567, 24.081], [3.79, 6.198, 20.346], [0.825, 7.816, 24.502], [0.82, 0.82, 24.503], [4.926, 2.568, 24.081], [4.964, 4.457, 20.193], [0.824, 4.316, 24.502], [6.623, 7.892, 16.818], [3.633, 7.819, 24.444], [6.485, 0.788, 19.345], [10.174, 2.569, 24.079], [6.418, 7.861, 18.659], [5.466, 4.468, 17.06], [3.979, 9.563, 20.38], [6.4, 9.567, 22.682], [8.923, 6.07, 22.493], [0.746, 9.438, 16.31], [5.281, 9.759, 18.745], [4.323, 9.112, 16.148], [3.968, 6.475, 15.538], [4.042, 5.596, 16.989], [1.761, 6.367, 14.07], [0.643, 8.026, 17.255], [9.287, 5.705, 16.011], [0.038, 2.334, 19.1], [4.555, 6.612, 18.404], [3.576, 2.344, 16.273], [8.823, 1.402, 16.425], [2.209, 0.58, 10.926], [9.989, 9.635, 15.012], [6.515, 6.707, 14.308]]}, "structure_after_r2SCAN": {"cell_angstrom": [10.5, 10.5, 30.0], "elements": "Si Si O O Si O O Si O Si Si Si O O O O Si Si O O O O Si O O O O O Si O Si O O O O O Si O Si O Si O O O O O O O O O Si O Si Si Si Si O Si O O O O O Si Si O O O O O O Si O O O O O O Hf O O O O O Hf O O Hf O Hf O O Hf O O O Hf Hf O Hf Hf O O Hf O O O O Hf Hf O Hf Hf Hf O O O O Hf O O O O O O O Hf O Hf Hf O O Hf O O O O Hf Hf Hf O Hf O O Ge O Rb O Ge Rb O Rb O O Rb Rb O O Rb", "tags": "100111101110010111010010101001011010100111000111111010001110000100111010112212212112222221111121121222211212222121211112221111112122212121211122111111111111111", "positions_angstrom": [[0.67, 2.414, 13.912], [10.06, 7.42, 6.593], [2.42, 7.739, 7.731], [3.813, 8.095, 10.029], [0.906, 9.704, 14.022], [0.544, 3.372, 9.737], [6.421, 5.342, 10.896], [6.4, 3.985, 7.139], [4.664, 1.315, 10.592], [3.288, 3.09, 12.809], [7.508, 9.491, 11.054], [7.18, 6.887, 6.287], [9.618, 8.591, 7.645], [3.796, 1.539, 12.94], [2.889, 2.609, 8.655], [0.444, 9.492, 10.069], [0.871, 3.606, 11.298], [7.434, 4.37, 10.01], [6.654, 5.325, 6.197], [0.629, 5.136, 11.728], [2.307, 5.9, 5.936], [6.117, 7.909, 5.556], [4.908, 5.197, 11.455], [0.992, 3.598, 7.13], [4.194, 4.567, 10.178], [8.722, 7.001, 5.727], [9.99, 7.231, 10.887], [6.251, 1.048, 8.703], [8.091, 9.01, 8.01], [4.525, 4.182, 12.711], [3.432, 8.661, 8.582], [2.168, 9.058, 14.898], [2.195, 3.207, 14.004], [0.709, 1.144, 8.577], [6.909, 2.901, 10.475], [4.889, 4.062, 7.709], [9.618, 5.828, 11.679], [2.571, 5.163, 8.41], [4.986, 8.916, 6.181], [8.964, 5.99, 13.084], [1.514, 0.081, 9.536], [0.786, 8.896, 12.628], [0.806, 8.001, 5.689], [0.138, 6.085, 7.354], [6.625, 2.439, 6.558], [6.304, 8.429, 11.325], [6.969, 0.484, 11.278], [8.862, 9.337, 11.902], [10.62, 2.651, 12.367], [8.857, 4.868, 10.538], [4.695, 8.206, 11.375], [2.778, 10.134, 8.574], [10.283, 8.728, 11.352], [1.266, 2.675, 8.464], [3.678, 4.028, 8.776], [6.469, 0.862, 7.078], [4.499, 6.702, 12.016], [3.686, 0.57, 11.634], [10.274, 2.926, 15.07], [7.447, 4.266, 8.338], [7.717, 10.283, 7.022], [4.834, 8.659, 7.787], [3.55, 8.438, 5.494], [6.224, 1.474, 10.245], [1.484, 5.181, 7.184], [7.299, 7.582, 7.772], [2.456, 3.289, 11.451], [7.94, 9.392, 9.525], [1.036, 0.794, 13.87], [5.354, 0.035, 6.154], [4.114, 9.553, 12.108], [2.321, 7.546, 6.116], [8.021, 9.023, 19.016], [2.875, 8.986, 18.97], [3.877, 3.722, 24.635], [6.322, 7.216, 24.682], [8.26, 0.225, 20.996], [6.642, 5.465, 22.87], [7.759, 0.217, 23.15], [2.77, 3.642, 20.981], [3.921, 5.461, 22.674], [5.485, 1.702, 18.971], [5.253, 7.209, 20.697], [9.176, 8.964, 22.674], [7.76, 3.716, 23.156], [9.13, 7.217, 24.631], [3.876, 0.217, 24.626], [2.51, 7.214, 23.152], [6.317, 0.212, 24.675], [1.497, 3.735, 19.238], [10.337, 4.777, 18.686], [7.929, 3.652, 20.951], [9.181, 8.735, 20.596], [2.806, 4.072, 17.551], [9.124, 0.219, 24.627], [1.396, 0.024, 17.179], [1.499, 7.469, 19.34], [10.424, 5.464, 24.259], [2.732, 7.421, 21.042], [2.511, 3.716, 23.156], [5.175, 8.962, 24.254], [6.641, 1.967, 22.868], [1.396, 8.965, 22.872], [6.614, 3.55, 18.998], [7.973, 1.957, 18.97], [6.321, 3.712, 24.686], [0.388, 9.356, 19.767], [9.169, 1.97, 22.674], [5.173, 5.463, 24.262], [2.507, 0.216, 23.155], [3.92, 1.972, 22.676], [9.249, 5.308, 20.37], [7.762, 7.214, 23.156], [4.133, 1.994, 20.54], [1.392, 5.464, 22.865], [10.52, 3.742, 20.907], [7.646, 5.35, 19.001], [7.97, 7.141, 20.961], [9.293, 2.149, 20.586], [9.128, 3.722, 24.632], [3.924, 8.962, 22.67], [1.39, 1.965, 22.865], [2.778, 0.24, 20.99], [2.274, 5.634, 19.46], [5.388, 0.202, 21.007], [10.384, 7.017, 20.4], [1.7, 0.269, 19.2], [2.83, 1.936, 19.011], [10.423, 8.964, 24.261], [4.013, 5.598, 20.527], [1.072, 7.212, 24.682], [1.066, 0.216, 24.684], [5.172, 1.965, 24.261], [5.196, 3.864, 20.368], [1.071, 3.712, 24.682], [6.87, 7.25, 17.01], [3.88, 7.215, 24.624], [6.722, 0.182, 19.534], [10.422, 1.965, 24.259], [6.667, 7.258, 18.861], [5.7, 3.873, 17.234], [4.22, 8.953, 20.568], [6.646, 8.963, 22.862], [9.17, 5.467, 22.674], [1.083, 9.031, 16.384], [5.525, 9.143, 18.938], [4.498, 8.471, 16.432], [4.13, 5.858, 15.715], [4.271, 4.99, 17.173], [1.76, 6.03, 14.421], [1.024, 7.571, 17.272], [9.232, 5.45, 16.33], [0.281, 1.726, 19.302], [4.78, 6.021, 18.581], [3.703, 1.796, 16.354], [9.236, 1.096, 16.668], [2.227, 0.57, 10.927], [10.263, 9.32, 15.168], [6.558, 6.169, 14.416]]}, "run_times": ["melt and quench of 2 cells with the learned potential PET-MAD, 64 runs (159 atoms): 2,054 to 6,371 s each on 4 vCPUs (AMD EPYC, Intel Xeon).", "r²SCAN relaxation, 125 runs (159 atoms): 105 to 773 s each on 16 vCPUs (AMD EPYC, Intel Xeon).", "HSE06 single point, 4 runs (159 atoms): 440 to 1,208 s each on 16 vCPUs (AMD EPYC, Intel Xeon)."]}